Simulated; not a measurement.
{"film": "amorphous In–Ga–Zn oxide (In:Ga:Zn = 10:1:1)", "defect": "one added H", "method": "Plane-wave PAW DFT in VASP 6.6.1, with the potentials In_d, Ga_d_GW, Zn, O and H, at 450 eV, in a periodic amorphous cell of about 72 metal atoms, made self-consistent at the one k-point (¼, ¼, ¼). Each run begins with a rough one in PBEsol, which in a charged cell gives a BRMIX warning, as it starts from neutral atoms. Every run is a single point at a structure that r²SCAN relaxed in our DFT code, in a cell that a learned potential had quenched. A defect's structure is a minimum from a search about one site. It needn't be the lowest there, nor its charge the stable one. The cell has one defect for about 100 O, and a uniform background cancels any charge. Its O are matched to the perfect film's by the least movement, which also names any vacant site, and a distance from the defect is from the nearest of that site and its H. r²SCAN and LAK are meta-GGAs, and HSE06 is a screened hybrid. A shift is a core electron's binding energy, as XPS sees it, less its element's mean in the perfect cell. An initial-state shift has no hole, and is that of the depth of r²SCAN's 1s level, for the metals too. A shift with the hole comes from the cost in total energy of taking an electron from one atom's O 1s, In 3d, Ga 2p or Zn 2p shell and out of the cell, while the valence electrons relax, without spin, and the atoms and the other core electrons are held. That cost less the 1s level's depth is set against its mean over eight O, or two atoms of that metal, drawn at random from the perfect cell, and the difference is added to the initial-state shift. A defect's cell is aligned with the perfect one on the levels of the half of the atoms that lie furthest from the defect. The atoms described are any hydroxyl's O, the nearest metal to any H on metal and, where electrons are trapped, the nearby metal or pair of metals whose spheres gain most s electrons in r²SCAN. Beside an H, those must also match the metals that hold the electrons in our DFT code. If that leaves no O or no metal, the most changed one is added, which is that within 4 Å whose 1s level the defect moves most, up or down. In, Ga and Zn count as bonded to O within 2.65, 2.35 and 2.5 Å, and to H within 2.45, 2.2 and 2.25, and H to O within 1.3.", "film's_making": "The film is modelled by 7 cubic, periodic and stoichiometric cells of 177 atoms, with no surface and no hydrogen of their own. A learned potential cooled each from a melt, at 30 K/ps from 1,900 to 700 K, at no pressure. Most compositions were cooled more slowly, but those like this one then tend to crystallise. 1 more of this film's cells was dropped for beginning to crystallise. r²SCAN relaxed the cells to zero pressure, though a cube keeps a shear stress of about 1 GPa, and aged them: it put a vacancy (neutral, and +2) or a proton at each O, or a hydride beside each metal atom, relaxed, undid that and relaxed again, and kept any form that was over 0.04 eV lower with no O–O or metal–metal bond. A wider search can still find lower ones. A sputtered or ALD film isn't made so, and its structure may differ.", "known_errors": "An initial-state shift can have the wrong sign beside a defect: in our first 450 or so defects, r²SCAN's hole added 0.4 to 1.0 eV at a hydroxyl, and took 0.3 to 1.0 eV from a metal with trapped electrons, 0.2 ± 0.1 from a hydride's metal and 0.1 ± 0.2 from an O beside a vacancy. Beside a charged defect that was alone, with no free carriers, the shifts would be roughly 0.2 eV higher for each positive charge and lower for each negative one, which can be 100% of them, and that isn't added. The few drawn atoms leave the zero of the shifts with a hole unsure by about 0.04 eV, or 8% of a shift of 0.5 eV. In five defects' cells, a cutoff of 600 eV or four k-points moved r²SCAN's shifts by at most 0.01 eV, or 2% of their mean size. Between gases, such shifts were within about 5% of those of PySCF with all electrons, though each metal had only two or three gases. No larger cell was tried, and no second code has repeated a film.", "lab_check": "Against hydroxyls' measured O 1s shifts in eight crystalline hydroxides and oxyhydroxides, r²SCAN's were 14% (0.16 eV) off on average, mostly too small, which passes our bar of 25%. LAK's and HSE06's were 12% off. In amorphous InGaZnO₄, ZnGa₂O₄ and ZnAl₂O₄, seven separations of O 1s from a metal's line, less the same in that metal's own oxide, were 92% (0.23 eV) off in r²SCAN, which misses that bar, though the sources themselves scatter by 0.1 to 0.3 eV. The shifts of metal–metal bonds in GaSe and InSe had the right sign and were 33% too small, but are too few for a test. No shift at a vacancy or a hydride was checked.", "series": "XPS shifts: added H atoms in amorphous In–Ga–Zn oxide (In:Ga:Zn = 10:1:1)", "cell": {"name": "cell 5, site 167", "atoms_with_no_defect": "In60 Ga6 Zn6 O105", "side_Å": 13.35, "film's_density_g/cm³": 6.57}, "charge": "+1", "hydrogen_is": "a hydroxyl", "atoms_within_4_Å_of_the_defect_or_described_below,_by_their_numbers_in_this_cell,_xyz_in_Å": "H 177: 0.00 0.00 0.00; O 117: 0.05 -0.43 0.95; O 108: 0.08 0.61 -1.28; In 7: 1.72 -1.54 1.08; In 6: 1.76 1.82 -0.35; In 59: -1.62 -0.68 -1.91; In 9: -0.08 1.02 2.53; O 113: -2.46 -1.29 0.05; O 88: -1.51 2.06 1.18; O 167: 2.89 0.01 -0.28; O 121: 1.47 2.14 1.65; In 47: -1.56 -2.13 1.81; In 42: -3.02 0.57 1.05; Zn 67: 0.26 1.18 -3.13; O 147: -1.93 -0.32 2.76; O 173: 2.29 -2.61 -0.61; O 169: 0.35 -3.07 1.78; O 128: -0.49 -2.53 -2.50; In 32: 2.87 -1.13 -2.10; O 139: 0.73 3.59 -0.97; O 126: -3.24 0.75 -1.99; O 123: 1.12 -0.25 3.76; In 53: -1.12 3.78 -0.04", "about_this_form": ["A wider search in r²SCAN has since found a lower form at this site and charge."], "atoms": [{"line": "O 1s of atom 117", "is": "a hydroxyl's O", "neighbours_(and_how_many_O_each_metal_has)": "In at 2.01 Å (5 O), In at 2.16 Å (6 O), In at 2.49 Å (5 O); H at 1.043 Å", "from_the_defect_Å": 1.04, "in_the_perfect_film": "In at 1.97 Å (5 O), In at 2.10 Å (6 O), In at 2.20 Å (5 O)", "moved_from_there_Å": 0.21, "initial-state_shift_in_r²SCAN_eV": 0.7, "of_which_the_change_from_the_perfect_film_eV": 1.16, "shift_with_the_hole_eV": {"r²SCAN": 1.29, "LAK": 1.38, "HSE06": 1.3}}, {"line": "In 3d of atom 47", "is": "the most changed metal within 4 Å", "neighbours": "O at 2.06, 2.08, 2.12, 2.15 and 2.49 Å; nearest metal In at 3.17 Å", "from_the_defect_Å": 3.2, "in_the_perfect_film": "O at 2.08, 2.09, 2.16, 2.19 and 2.20 Å; nearest metal In at 3.17 Å", "moved_from_there_Å": 0.12, "initial-state_shift_in_r²SCAN_eV": 0.3, "of_which_the_change_from_the_perfect_film_eV": 0.32, "shift_with_the_hole_eV": {"r²SCAN": 0.28, "LAK": 0.27, "HSE06": 0.31}}], "other_atoms_within_4_Å": {"columns": "the atom (and its neighbours), its distance from the defect in Å, its initial-state shift in r²SCAN, and the change in that from the perfect film, in eV", "rows": ["O 108 (In2Zn) 1.42 -0.07 0.41", "In 7 (5 O) 2.55 0.48 0.30", "In 6 (5 O) 2.55 0.31 0.23", "In 59 (6 O) 2.60 0.07 0.02", "In 9 (6 O) 2.73 -0.19 0.25", "O 113 (In4) 2.77 0.40 0.10", "O 88 (In4) 2.82 0.10 0.09", "O 167 (In3Zn) 2.90 0.61 0.15", "O 121 (In3) 3.08 -0.17 0.10", "In 42 (5 O) 3.25 0.30 0.06", "Zn 67 (5 O) 3.36 -0.15 0.22", "O 147 (In4) 3.39 -0.13 0.20", "O 173 (In4) 3.53 0.66 0.02", "O 169 (In2Ga) 3.57 0.30 0.28", "O 128 (In4) 3.59 0.47 0.03", "In 32 (5 O) 3.73 0.66 0.00", "O 139 (In3) 3.79 0.04 0.08", "O 126 (In2Ga) 3.88 -0.27 0.09", "O 123 (In3) 3.93 0.25 0.19", "In 53 (5 O) 3.94 0.09 0.03"]}, "initial-state_shifts_in_r²SCAN_of_the_cell's_104_O_other_than_a_hydroxyl's": {"mean_change_from_the_perfect_film_of_the_12_within_4_Å_eV": 0.15, "greatest_eV": {"here": 0.73, "at_the_same_sites_in_the_perfect_film": 0.67}, "number_over_+0.8_eV": {"here": 0, "at_the_same_sites_in_the_perfect_film": 0}}, "rough_addition_to_the_shifts_beside_the_defect_if_it_were_alone,_with_no_background_or_free_carriers,_as_a_point_charge_in_the_film's_calculated_static_permittivity_eV": 0.17, "mean_seconds_for_one_hole_on_16_vCPUs,_with_the_last_two_starting_from_r²SCAN's_orbitals": {"the start in PBEsol": 291, "r²SCAN": 456, "LAK": 499, "HSE06": 2574}, "run_times": ["r²SCAN ground state, with core levels and field gradients, in VASP, 2 runs (177 to 178 atoms): 812 to 831 s each on 16 vCPUs (AMD EPYC).", "single points with a core hole in r²SCAN, then LAK, then HSE06, in VASP, 2 runs (178 atoms): 3,709 to 3,936 s each on 16 vCPUs (AMD EPYC, Intel Xeon).", "LAK ground state, with core levels and field gradients, in VASP (178 atoms): 666 s on 16 vCPUs (Intel Xeon).", "HSE06 ground state, with core levels and field gradients, in VASP (178 atoms): 3,233 s on 16 vCPUs (Intel Xeon)."]}